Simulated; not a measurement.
{"formula": "SrNi3In2", "space_group": "P6/mmm", "property": "relaxed structure and formation energy", "method": {"name": "r²SCAN", "program": "dft", "known_error": "On alloys and other crystals with few anions or none in our tests, it missed measured formation enthalpies by 0.05 eV per atom and volumes by 1.5% on average. Its competing phases and elements may have used any of our builds. Put on one zero, their energies agreed within 0.13 meV per atom in nine of ten, but about one magnetic run in fifty ended in another state."}, "notes": ["A learned potential took the relaxation's first steps, and DFT finished it. No distortion of lower symmetry was looked for, except any that an order of spins or orbitals brings, so the crystal may be unstable against one.", "The hull is built from a list of measured and predicted phases of these elements, in the same method. Most of those were relaxed by a learned potential and then loosely by DFT, which in a few left the potential's cell as it was.", "In our tests the cohesive energies of 22 transition metals missed by 0.4 eV per atom on average, and a compound carries its elements' errors in proportion.", "The states at the Fermi level are averaged over about 0.1 eV.", "The formation energy is relative to fcc Sr (ferromagnetic in r²SCAN, unlike the real metal; the moments lower that metal by about 8 meV per Sr atom), ferromagnetic fcc Ni and tetragonal In.", "Our list of phases has no other structure of this formula, so none was compared."], "structure": {"cell": {"a": 5.615, "c": 4.054}, "sites": [["Sr", "1a", 0, 0, 0], ["Ni", "3g", 0.5, 0, 0.5], ["In", "2c", "1/3", "2/3", 0]], "relaxed_in": "r²SCAN", "before_relaxation": {"source": "a calculated one from the Alexandria database", "space_group": "P6/mmm", "cell": {"a": 5.659, "c": 4.118}, "sites": [["Sr", "1a", 0, 0, 0], ["Ni", "3g", 0.5, 0, 0.5], ["In", "2c", "1/3", "2/3", 0]]}}, "values": {"formation_energy_eV_per_atom": -0.164, "energy_above_hull_meV_per_atom": 146, "cohesive_energy_eV_per_atom": 3.59, "band_gap_eV": 0.0, "states_at_fermi_level_per_eV_per_atom": 0.33, "unenhanced_sommerfeld_coefficient_mJ_per_K2_per_mol_of_atoms": 0.79, "density_g_per_cm3": 7.4, "volume_Å3_per_atom": 18.45, "magnetic_order": "none", "dimensions_of_bonding": 3, "is_polar": false, "nearest_neighbours_Å": {"Ni–In": 2.6, "Sr–In": 3.24}, "neighbours": {"Sr": "6 In at 3.24 Å, 12 Ni at 3.46 Å and 2 Sr at 4.05 Å", "Ni": "4 In at 2.60 Å, 4 Ni at 2.81 Å and 4 Sr at 3.46 Å [distorted icosahedron]", "In": "6 Ni at 2.60 Å, 3 In at 3.24 Å and 3 Sr at 3.24 Å"}, "lowest_mixture_of_other_formulas": [{"formula": "SrIn2", "space_group": "P6_3/mmc", "share_of_atoms": 0.5, "formation_energy_eV_per_atom": -0.621, "structure_is_from": "the Materials Project"}, {"formula": "Ni", "share_of_atoms": 0.5}], "energy_above_that_mixture_meV_per_atom": 146}, "notes_on_the_results": {"notes": ["No lower state came from starting with parallel spins."]}, "run_times": {"relaxation_and_ground_state": ["The learned potential PET-OMat, first guess at the structure, which DFT may not use (6 atoms): 12 s on 4 vCPUs (AMD EPYC).", "r²SCAN single point, 5 runs (6 atoms): from 7 s (441 k-points, light settings) to 13 s (441 k-points, spin-polarised, light settings) on 4 vCPUs, summing to 48 s.", "r²SCAN relaxation (6 atoms, 441 k-points, 5 steps): 11 s on 4 vCPUs (AMD EPYC).", "r²SCAN relaxation (6 atoms, 972 k-points, 4 steps): 7 s on 16 vCPUs (AMD EPYC).", "r²SCAN single point with band energies (6 atoms, 490 k-points, bands at 171 k-points): 15 s on 4 vCPUs (AMD EPYC).", "Together these used 7.6 vCPU-minutes."]}}